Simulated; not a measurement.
{"formula": "Mg5Rh6As", "space_group": "Immm", "property": "optical response and colour of a metal", "method": {"name": "r²SCAN", "program": "dft", "known_error": "In our tests on 21 metals, its reflectance near 633 nm missed the measured one by 4 percentage points in the median, but by 19 to 28 in copper, TiN and AuAl₂, and in an earlier test by 38 in VN."}, "notes": ["The spectrum is that of independent particles, without local fields or spin–orbit coupling. The free electrons' damping isn't calculated, but taken as 0.1 eV. The transitions between bands are smeared by 0.1 eV, and their lifetimes, which would smooth peaks and dips, are left out.", "A reflectance is a flat surface's at normal incidence, and the colour is that of its mirror reflection in daylight. They and ε are means over polarisations. The film is free-standing and has that mean ε, and the sunlight is AM1.5G. The sphere is far smaller than the wavelength, and a value for a range is a mean over photon energy.", "The lowest plasmon is taken as the first energy at which ε₁ rises through zero with an ε₂ under 2, or under 5 if that zero is sharp. The strongest peak of energy loss can lie far higher. Over 8 eV ε₁ often grazes zero, so the plasmon can be many eV wide, and another zero could have counted. Its energy hasn't been tested against measurement."], "values": {"unscreened_plasma_energy_of_free_electrons_eV": 4.62, "least_unscreened_plasma_energy_over_polarisations_eV": 4.21, "polarisation_of_plasmon_and_onset": "along b", "lowest_plasmon_eV": 17.48, "interband_onset_eV": null, "reflectance_percent": {"450 nm": 51, "550 nm": 55, "633 nm": 57, "650 nm": 58}, "permittivity_at_633_nm": {"ε1": -4.2, "ε2": 18}, "interband_ε2": {"0.5 eV": 46, "0.75 eV": 31, "1 eV": 29, "1.25 eV": 19, "1.5 eV": 19, "2 eV": 17, "3 eV": 11, "5 eV": 7.0}, "plasmonic_quality_−ε1/ε2_at_633_nm": 0.24, "colour_CIELAB": {"L*": 79, "a*": 0, "b*": 3, "C*": 3}, "sunlight_absorbed_by_an_opaque_piece_percent": 40, "daylight_through_a_10_nm_film_percent": 28, "width_of_hyperbolic_range_eV": 0.0, "absorption_of_a_small_sphere_in_water_um2_per_um3": {"400 to 700 nm": 19, "700 to 1350 nm": 6.4}, "mean_interband_ε2_from_800_to_2500_nm": 27}, "structure": {"cell": {"a": 4.343, "b": 6.159, "c": 12.966}, "sites": [["Mg", "2a", 0, 0, 0], ["Mg", "4i", 0, 0, 0.3236], ["Mg", "4j", 0.5, 0, 0.1647], ["Rh", "4h", 0, 0.2314, 0.5], ["Rh", "8l", 0, 0.2603, 0.1594], ["As", "2d", 0.5, 0, 0.5]], "relaxed_in": "r²SCAN", "starting_structure": "a calculated one from the Alexandria database"}, "ground_state": {"method": "r²SCAN", "program": "dft", "energy_above_hull_meV_per_atom": 0, "magnetic_order": "none"}, "notes_on_the_results": {"notes": ["The free electrons' plasma energy is 4.62 eV (4.8 along a, 4.9 along b and 4.2 along c). The plasmon is given for light polarised along b, where the crystal conducts best. That polarisation's ε₁ first rises through zero at 1.46 eV, but with an ε₂ of 17 that is too damped to count as a plasmon. The lowest zero that is sharp, or has little loss, is the plasmon at 17.48 eV.", "Up to 8 eV, the mean ε₂ of the transitions between bands has a local peak of 7.3 at 5.2 eV. For light polarised along b, the ε₂ of the transitions between bands is already over 1 at 0.3 eV, the lowest energy that is looked at, so no onset is given. A clear window, in which it stays under 1 just above the plasmon, is looked for only where the plasmon lies under 5 eV.", "The absorption of a small sphere of it in water has no strong, clear peak between 0.5 and 5 eV, but rises to 56 μm² per μm³ by 5 eV. The sphere's plasmon needs ε₁ near −3.5 and a small ε₂.", "From 6.62 eV to 7.11 eV, ε₁ is negative for one polarisation and positive for another, and that is the widest of several such stretches. But to count as hyperbolic it has to be larger in size than ε₂ in both, and no such range is 0.05 eV wide. Within that stretch it comes nearest at 6.89 eV, where ε is 0.24 + 4.0i along a, 0.20 + 3.6i along b and −0.24 + 3.8i along c."]}, "run_times": {"this_property": ["r²SCAN single point with independent-particle optics (12 atoms, 360 k-points, 180-point k-mesh for the optics, 169 bands, k·p interpolation between the k-points): 3.0 min on 4 vCPUs (AMD EPYC)."]}}